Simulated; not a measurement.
{"formula": "Ag2As2Se5", "space_group": "C2/m", "property": "one free layer's structure and bands, and the energy to peel it off the crystal", "method": {"name": "r²SCAN+rVV10", "program": "dft", "known_error": "In our tests its exfoliation energies lay within the wide scatter of measurements for three crystals and 35% under the one measurement for a fourth, and of gapless layers only graphene has been compared, whose work function it put 0.3 eV too low."}, "notes": ["The layer's values leave out spin–orbit coupling.", "The shortest contact between the crystal's layers is Se–Se.", "The layer was relaxed with about 14 Å of vacuum between its images, keeping its symmetry, and wasn't tested for distortions or unstable vibrations. Its cell is converged to about 0.3% by its stress, with any steps made between relaxations in fixed cells.", "The space group and the ground state are the bulk crystal's, as are the sizes of the errors in the later notes, though their warnings about the method hold for the layer too."], "structure": {"free_layer": {"layer_group_in_its_standard_setting": "p2/m11", "cell": {"a": 3.575, "b": 6.751, "gamma": 90.0}, "columns": ["element", "x", "y", "height_Å"], "atoms": [["Ag", 0.0, 0.5991, -1.795], ["Ag", 0.0, 0.4009, 1.795], ["As", 0.5, 0.0536, -2.025], ["As", 0.5, 0.9464, 2.025], ["Se", 0.5, 0.7574, -3.326], ["Se", 0.0, 0.2245, -3.24], ["Se", 0.5, 0.5, 0.0], ["Se", 0.0, 0.7755, 3.24], ["Se", 0.5, 0.2426, 3.326]], "relaxed_in": "r²SCAN+rVV10"}, "bulk_crystal": {"cell": {"a": 19.225, "b": 3.589, "c": 6.806, "beta": 102.89}, "sites": [["Ag", "4i", 0.4047, 0, 0.0417], ["As", "4i", 0.1025, 0, 0.5066], ["Se", "2a", 0, 0, 0], ["Se", "4i", 0.1745, 0, 0.8437], ["Se", "4i", 0.3319, 0, 0.6194]], "relaxed_in": "r²SCAN+rVV10", "starting_structure": "a calculated one from the Alexandria database"}}, "values": {"exfoliation_energy_meV_per_Å2": 20.5, "exfoliation_energy_meV_per_atom": 56, "layer_band_gap_eV": 0.0, "layer_states_at_fermi_level_per_eV_per_atom": 0.36, "layer_work_function_eV": 5.32, "layer_magnetic_order": "none", "layer_thickness_between_outermost_nuclei_Å": 6.65, "layer_strain_when_freed_percent": {"least": -0.8, "greatest": -0.4}, "layer_spacing_in_the_crystal_Å": 9.37, "shortest_contact_between_layers_Å": 3.66}, "ground_state": {"method": "r²SCAN+rVV10", "program": "dft", "energy_above_hull_meV_per_atom": 96, "magnetic_order": "none"}, "run_times": {"this_property": ["r²SCAN+rVV10 single point, 14 runs (9 atoms): from 14 s (128 k-points, cell with vacuum) to 50 s (128 k-points, spin-polarised, cell with vacuum) on 16 vCPUs (AMD EPYC), summing to 8.0 min.", "r²SCAN+rVV10 relaxation in a fixed cell, 4 runs (9 atoms, 128 k-points, cell with vacuum): from 25 s to 30 s (both of those: 8 steps) on 16 vCPUs (AMD EPYC), summing to 1.8 min.", "r²SCAN+rVV10 single point with band energies (9 atoms, 128 k-points, bands at 135 k-points, cell with vacuum): 24 s on 16 vCPUs (AMD EPYC).", "Together these used 2.7 vCPU-hours."]}}